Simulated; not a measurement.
{"formula": "MgIr2Al3", "space_group": "Cmmm", "property": "Bader charges", "method": {"name": "r²SCAN, with Bader's analysis of the density", "program": "our DFT code", "known_error": "In our tests on over 100 crystals, our DFT code's and VASP's mean charges of an element differed by 0.01 e in the median, and by about 0.3 e at most, in perchlorates, where our DFT code's match a calculation with all the electrons."}, "notes": ["Sites are numbered by element in the order of the structure's list, and are given only where an element's atoms differ by 0.05 e or more.", "A Bader charge is not an oxidation state: in a salt it's usually smaller, and in an alloy it also counts how the atoms share the space.", "Our own script averages the atoms' charges, and gives any maximum of the density on a bond between two like atoms of a non-metal or metalloid to those atoms.", "Electrons between the atoms, as in an electride, count as an atom's unless the density has a maximum there.", "The values leave out spin–orbit coupling."], "structure": {"cell": {"a": 8.419, "b": 8.9, "c": 2.816}, "sites": [["Mg", "2a", 0, 0, 0], ["Ir", "4j", 0, 0.2657, 0.5], ["Al", "2b", 0.5, 0, 0], ["Al", "4e", 0.25, 0.25, 0]], "relaxed_in": "r²SCAN", "starting_structure": "a calculated one from the Alexandria database"}, "values": {"mean_charges_e": {"Mg": 1.53, "Ir": -3.69, "Al": 1.95}, "charges_of_unlike_sites_e": {"Al1": 2.01, "Al2": 1.92}, "mean_basin_volumes_Å3": {"Mg": 6.9, "Ir": 37.5, "Al": 7.8}}, "ground_state": {"method": "r²SCAN", "program": "our DFT code", "energy_above_hull_meV_per_atom": 83, "magnetic_order": "none"}, "notes_on_the_results": {"notes": ["The remaining notes are on the crystal's structure and ground state.", "The crystal's relaxation began in space group Cmcm with 12 atoms in the primitive cell, and ended within 0.03 Å of the higher symmetry of space group Cmmm."]}, "run_times": {"this_property": ["Our DFT code, r²SCAN single point with Bader charges (6 atoms, 832 k-points): 24 s on 4 vCPUs (Intel Xeon)."]}}